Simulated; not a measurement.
{"formula": "CoP2O7", "space_group": "P2_1/c", "property": "relaxed structure and formation energy", "method": {"name": "r²SCAN+U (U = 2.3 eV on Co)", "program": "dft", "known_error": "On oxides and halides with a U in our tests, it missed measured formation enthalpies by 0.03 eV per atom and volumes by 1% on average. Its competing phases and elements may have used any of our builds. Put on one zero, their energies agreed within 0.13 meV per atom in nine of ten, but about one magnetic run in fifty ended in another state."}, "notes": ["A learned potential took the relaxation's first steps, and DFT finished it. No distortion of lower symmetry was looked for, except any that an order of spins or orbitals brings, so the crystal may be unstable against one.", "The hull is built from a list of measured and predicted phases of these elements, in the same method. Most of those were relaxed by a learned potential and then loosely by DFT, which in a few left the potential's cell as it was.", "The energies of the metals with a U, and of O₂, F₂ and Cl₂, each have a shift that is fitted to measured formation enthalpies.", "A label such as P1 counts that element's sites, in the structure's order.", "The formation energy is relative to Co's fitted energy, black P (measured enthalpies usually start from red P or else from white P, which lies higher) and O₂'s fitted energy.", "In our tests on oxides, the gap in r²SCAN with a U missed measured ones by 0.5 eV on average, and was about as often too wide as too narrow.", "r²SCAN+U can choose the wrong magnetic order, or give one to a crystal that really has none."], "caution": "Some of these results are doubtful; see the notes after them.", "structure": {"cell": {"a": 7.029, "b": 7.757, "c": 8.915, "beta": 110.12}, "sites": [["Co", "4e", 0.2351, 0.0078, 0.2519], ["P", "4e", 0.1698, 0.7002, 0.4419], ["P", "4e", 0.4292, 0.2406, 0.5584], ["O", "4e", 0.0253, 0.5877, 0.3125], ["O", "4e", 0.1592, 0.6068, 0.9106], ["O", "4e", 0.1628, 0.6769, 0.6104], ["O", "4e", 0.2748, 0.1439, 0.0906], ["O", "4e", 0.3361, 0.1918, 0.3823], ["O", "4e", 0.3828, 0.6393, 0.4326], ["O", "4e", 0.4962, 0.5902, 0.825]], "relaxed_in": "r²SCAN+U (U = 2.3 eV on Co)", "before_relaxation": {"source": "a calculated one from the Materials Project", "space_group": "P2_1/c", "cell": {"a": 7.09, "b": 7.858, "c": 9.096, "beta": 110.21}, "sites": [["Co", "4e", 0.2318, 0.0068, 0.2527], ["P", "4e", 0.1723, 0.6991, 0.4438], ["P", "4e", 0.4247, 0.2373, 0.5575], ["O", "4e", 0.0351, 0.5776, 0.3208], ["O", "4e", 0.1487, 0.6101, 0.9057], ["O", "4e", 0.172, 0.681, 0.6126], ["O", "4e", 0.2752, 0.1485, 0.0965], ["O", "4e", 0.3178, 0.1944, 0.3828], ["O", "4e", 0.3883, 0.6438, 0.4369], ["O", "4e", 0.498, 0.5831, 0.8332]]}}, "values": {"formation_energy_eV_per_atom": -1.879, "energy_above_hull_meV_per_atom": 129, "band_gap_eV": 1.17, "gap_is_direct": false, "least_direct_gap_eV": 1.26, "density_g_per_cm3": 3.39, "volume_Å3_per_atom": 11.41, "magnetic_order": "ferromagnetic", "kind_of_order_is_decided_in_this_method": false, "net_moment_μB_per_formula_unit": 1.0, "dimensions_of_bonding": 3, "is_polar": false, "nearest_neighbours_Å": {"P–O": 1.51, "Co–O": 1.82}, "neighbours": {"Co": "6 O at 1.82 to 1.90 Å [CoO₆ octahedron, angles 83 to 96°]", "P1 and P2": "4 O at 1.51 to 1.60 Å", "O1, O2, O3, O4, O5 and O7": "1 P at 1.51 to 1.53 Å and 1 Co at 1.82 to 1.90 Å (P–O–Co 126 to 142°)", "O6": "2 P at 1.60 Å (127° apart)"}, "lowest_mixture_of_other_formulas": [{"formula": "CoP2O6", "space_group": "C2/c", "share_of_atoms": 0.9, "formation_energy_eV_per_atom": -2.231, "structure_is_from": "the Materials Project"}, {"formula": "O2", "share_of_atoms": 0.1}], "energy_above_that_mixture_meV_per_atom": 129}, "notes_on_the_results": {"notes": ["Through its 6 O, Co shares corners with 6 P. Through its 4 O, each P shares corners with 3 Co and 1 P (P–O–P 127°).", "Another structure of this formula, one from the Materials Project in space group P-1, lies 7 meV per atom below the crystal. That structure has a formation energy of −1.885 eV per atom and 11.7 Å³ per atom, and is listed with 20 atoms in its primitive cell. On its own mesh of k-points, that structure's gap is 1.3 eV in r²SCAN+U (a full calculation may find another magnetic order, and a gap that differs by about 1 eV).", "The relaxed crystal is itself among the listed phases, one from the Materials Project, and the Materials Project or the COD lists a sample in its space group. But such lists sometimes leave out a sample's hydrogen, and with so much oxygen that one may really be a hydrate or a hydroxide, so this crystal needn't have been made.", "The magnetic order is undecided, since the lowest states are too close to rank with confidence.", "The gap depends on the order: in r²SCAN+U and on the same k-points, another state, with opposed spins and no net moment, has a gap that is 0.16 eV wider.", "Occupations of the d shells' natural orbitals, out of 1 for each spin, with U = 2.3 eV on Co: Co, majority 1.00 × 2, 0.99, 0.50, 0.49 and minority 1.00, 0.99, 0.44, 0.31, 0.26.", "The electrons with a U may settle in several states, and this is the lowest that a search found in this cell.", "The band gap runs from the top of the valence bands at Γ in the minority spin to the bottom of the conduction bands at a point near k = (0.2, 0, 0) in the other. At their nearest, the two edges' k-points lie 0.19 Å⁻¹ apart. The least direct gap within one spin lies at Γ. Here k is in the reciprocal axes of the conventional cell."]}, "run_times": {"relaxation_and_ground_state": ["The learned potential PET-OMat, first guess at the structure, which DFT may not use (40 atoms): 10 s on 4 vCPUs (Intel Xeon).", "r²SCAN+U single point, 7 runs (40 atoms): from 24 s (24 k-points, light settings) to 5.5 min (96 k-points, spin-polarised) on 4 vCPUs, summing to 10 min.", "r²SCAN+U single point, 29 runs (spin-polarised): from 15 s (40 atoms, 24 k-points, light settings) to 2.6 min (40 atoms, 96 k-points) on 16 vCPUs, summing to 28 min.", "r²SCAN+U search for the lowest filling of the orbitals, 3 runs (40 atoms, 6 k-points, spin-polarised, light settings): 75 s to 26 min each on 4 vCPUs, summing to 47 min.", "r²SCAN+U relaxation (40 atoms, 24 k-points, spin-polarised, 7 steps): 2.2 min on 4 vCPUs (Intel Xeon 6975P-C).", "r²SCAN+U relaxation, 2 runs (40 atoms, 80 k-points, spin-polarised): 2.9 min (9 steps) and 3.0 min (10 steps) on 16 vCPUs (Intel Xeon).", "r²SCAN+U single point with band energies (40 atoms, 96 k-points, bands at 76 k-points, spin-polarised): 5 s on one H100 GPU.", "r²SCAN+U single point with band energies (40 atoms, 96 k-points, bands at 16 k-points, spin-polarised): 43 s on 16 vCPUs (AMD EPYC).", "Together these used 13 vCPU-hours and 5 s of an H100."]}}